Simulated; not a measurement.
{"formula": "VO2", "space_group": "C2/m", "property": "band gap and magnetic moments under pressure", "method": {"name": "r²SCAN+U (U = 1 eV on V), from cells of slightly less and more volume with the shape and atoms relaxed, at 0 K", "program": "dft", "known_error": "In our tests of r²SCAN on nine mostly stiff crystals without moments, the gap's dE/d ln V was on average 1.0 eV from the measured one and its dE/dP 7 meV per GPa, though a soft crystal's error per GPa can be many times that, and those tests say nothing of a magnet's slopes."}, "notes": ["The remaining notes are on the crystal's structure and ground state.", "A crystal with this formula and space group has been made, but this one began from another, predicted structure, and needn't have the same arrangement of atoms.", "r²SCAN+U can choose the wrong magnetic order, or give one to a crystal that really has none.", "A U can give moments to a compound with one d electron that really has none, as it does the metal SrVO₃, and VO₂, whose ions really pair."], "caution": "Some of these results are doubtful; see the notes after them.", "values": {"gap_slope_with_pressure_meV_per_GPa": null, "gap_slope_with_log_volume_eV": null, "least_direct_gap_slope_with_log_volume_eV": null, "log_moment_slope_with_log_volume": 0.47, "hydrostatic_bulk_modulus_GPa": 155}, "measured": ["Measured on VO2 (monoclinic M1, P21/c): bulk modulus 213 GPa (300 K, high-pressure powder XRD).", "Measured on VO2 (monoclinic M1, P21/c): bulk modulus 194 GPa (single crystal, 300 K, single-crystal XRD equation of state)."], "structure": {"cell": {"a": 10.151, "b": 3.831, "c": 3.633, "beta": 109.94}, "sites": [["V", "4i", 0.1346, 0, 0.3434], ["O", "4i", 0.0869, 0, 0.8354], ["O", "4i", 0.3286, 0, 0.5717]], "relaxed_in": "r²SCAN+U (U = 1 eV on V)", "starting_structure": "a calculated one from the Alexandria database"}, "ground_state": {"method": "r²SCAN+U", "program": "dft", "energy_above_hull_meV_per_atom": 18, "band_gap_eV": 0.53, "magnetic_order": "ferromagnetic"}, "notes_on_the_results": {"notes": ["With 2% less and more volume (steps of 0.02 in ln V), and the shape and atoms relaxed, in the same magnetic order, the pressure changes by +3.26 and −2.94 GPa, which is a bulk modulus of 155 GPa. Each 1% of volume changes a by 0.66%, b by 0.26% and c by 0.14%, and the angles too.", "The r²SCAN+U gap changes by −44 meV when squeezed and by +60 meV when stretched. Those make no single slope. The squeezed side alone gives a dE/d ln V of 2.21 eV and the stretched side 3.01, and neither counts as a result.", "The least direct gap changes by +3 meV when squeezed and by +11 meV when stretched. Those make no single slope. The squeezed side alone gives a dE/d ln V of −0.15 eV and the stretched side 0.57, and neither counts as a result.", "The integral of the spin density's size, which is 0.42 μB per atom, changes by −0.96% when squeezed and by +0.92% when stretched, so d ln m/d ln V is 0.47. The net moment doesn't change.", "The remaining notes are on the crystal's structure and ground state.", "The crystal lies 18 meV per atom above another structure of this formula, one from our own calculations in space group P2_1/c.", "Another structure of this formula, a measured one (COD 3000344) in space group P2_1/c, lies 9 meV per atom below the crystal.", "The gap depends on the magnetic order: on the k-points of the final runs in r²SCAN+U, an order with opposed spins at +10.1 meV per V has a gap about 0.5 eV wider than the given order's."]}, "run_times": {"this_property": ["r²SCAN+U relaxation in a fixed cell, 7 runs (6 atoms, 576 k-points, spin-polarised): from 11 s (2 steps) to 26 s (5 steps) on 16 vCPUs (AMD EPYC), summing to 2.2 min.", "r²SCAN+U single point with band energies (6 atoms, 576 k-points, bands at 82 k-points, spin-polarised): 15 s on 4 vCPUs (AMD EPYC).", "r²SCAN+U single point with band energies, 2 runs (6 atoms, 576 k-points, bands at 82 k-points, spin-polarised): 9 to 13 s each on 16 vCPUs (AMD EPYC).", "Together these used 42 vCPU-minutes."]}}